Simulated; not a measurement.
{"series": "Core levels of the products of the adsorption of the methylaluminium chlorides on bare amorphous InGaZnO₄", "what_changes": "the number of Cl", "about": "These values are gathered from the members' own records, and the series may have further members that aren't given here. A pair of members is compared in the methods that have both. The methods disagree on it if two put it in opposite orders, each by more than any stated margin, and it's otherwise too close to tell if one is within that margin. Signs are counted likewise. A percentage is null where the mean size is within the margin. Agreement between methods doesn't show that they're right.", "quantities": [{"quantity": "Al 2p3/2 binding energy from the clean face's vacuum level, in eV", "methods_and_checks": ["Plane-wave PAW DFT in VASP 6.6.1, as the difference of total energies with and without a core hole, corrected on a surface for the hole's periodic images. Each functional takes the same structure, which r²SCAN+rVV10 in our DFT code relaxed, mostly from a learned potential's proposal. Each element's binding energies are tied to one measured line, so the functionals' agreement on their size shows little, and it's their changes between members that test them. The runs have a frozen core, and on our test molecules r²SCAN's 2p shifts of Al, Si, P and S were on average 6 to 7% larger than all-electron PySCF's, by up to 0.6 eV, and some metals' were off by as large a share or more. A small shift whose initial- and final-state parts nearly cancel can be off by a larger one. A member with unlike atoms of an element gives the sort that its note names. Unless the quantity names an element, that atom can be of another element from one member to the next, as the one that binds comes first. Outside metals each face has its own zero, its vacuum level, so a change of binding energy between faces includes that of their potentials, and spectra wouldn't show it as it stands. Members can differ in their site and coverage, and their own records have the known errors."], "members": [{"member": "AlMe3", "note": "2p3/2 of Al in C2H6Al, bonded to 2 C, and to 2 O of the surface; its sort is unchecked against measurements", "r²SCAN": 79.36, "HSE06": 79.35, "PBEsol": 79.17}, {"member": "AlMe2Cl", "note": "2p3/2 of Al in CH3AlCl, bonded to C and Cl, and to 2 O of the surface; its sort is unchecked against measurements", "r²SCAN": 79.76, "HSE06": 79.77, "PBEsol": 79.54}], "agreement": {"margin": 0.1, "all methods": {"on_each_member's_sign": {"agree": 2, "disagree": 0}, "on_each_pair's_order": {"agree": 1, "disagree": 0}}, "HSE06 against r²SCAN": {"on_each_member's_sign": {"agree": 2, "disagree": 0}, "on_each_pair's_order": {"agree": 1, "disagree": 0}, "mean_difference": 0.0, "mean_absolute_difference_as_percent_of_the_mean_size": 0.0, "mean_absolute_difference_in_changes_between_members_as_percent_of_their_mean_size": 5.0}, "PBEsol against r²SCAN": {"on_each_member's_sign": {"agree": 2, "disagree": 0}, "on_each_pair's_order": {"agree": 1, "disagree": 0}, "mean_difference": -0.205, "mean_absolute_difference_as_percent_of_the_mean_size": 0.3, "mean_absolute_difference_in_changes_between_members_as_percent_of_their_mean_size": 7.5}}}, {"quantity": "shift of the named atom's line from the free molecule's, in eV", "methods_and_checks": ["Plane-wave PAW DFT in VASP 6.6.1, as the difference of total energies with and without a core hole, corrected on a surface for the hole's periodic images. Each functional takes the same structure, which r²SCAN+rVV10 in our DFT code relaxed, mostly from a learned potential's proposal. Each element's binding energies are tied to one measured line, so the functionals' agreement on their size shows little, and it's their changes between members that test them. The runs have a frozen core, and on our test molecules r²SCAN's 2p shifts of Al, Si, P and S were on average 6 to 7% larger than all-electron PySCF's, by up to 0.6 eV, and some metals' were off by as large a share or more. A small shift whose initial- and final-state parts nearly cancel can be off by a larger one. A member with unlike atoms of an element gives the sort that its note names. Unless the quantity names an element, that atom can be of another element from one member to the next, as the one that binds comes first. Outside metals each face has its own zero, its vacuum level, so a change of binding energy between faces includes that of their potentials, and spectra wouldn't show it as it stands. Members can differ in their site and coverage, and their own records have the known errors."], "members": [{"member": "AlMe3", "note": "2p3/2 of Al in C2H6Al, bonded to 2 C, and to 2 O of the surface; counted from free AlMe3's Al bonded to 3 C; its sort is unchecked against measurements", "r²SCAN": 0.02, "HSE06": 0.05, "PBEsol": -0.14}, {"member": "AlMe2Cl", "note": "2p3/2 of Al in CH3AlCl, bonded to C and Cl, and to 2 O of the surface; counted from free AlMe2Cl's Al bonded to 2 C and Cl; its sort is unchecked against measurements", "r²SCAN": -0.69, "HSE06": -0.67, "PBEsol": -0.83}], "agreement": {"margin": 0.1, "all methods": {"on_each_member's_sign": {"agree": 1, "disagree": 0, "too_close_to_tell": 1}, "on_each_pair's_order": {"agree": 1, "disagree": 0}}, "HSE06 against r²SCAN": {"on_each_member's_sign": {"agree": 1, "disagree": 0, "too_close_to_tell": 1}, "on_each_pair's_order": {"agree": 1, "disagree": 0}, "mean_difference": 0.025, "mean_absolute_difference_as_percent_of_the_mean_size": 7.0, "mean_absolute_difference_in_changes_between_members_as_percent_of_their_mean_size": 1.4}, "PBEsol against r²SCAN": {"on_each_member's_sign": {"agree": 1, "disagree": 0, "too_close_to_tell": 1}, "on_each_pair's_order": {"agree": 1, "disagree": 0}, "mean_difference": -0.15, "mean_absolute_difference_as_percent_of_the_mean_size": 42.3, "mean_absolute_difference_in_changes_between_members_as_percent_of_their_mean_size": 2.8}}}, {"quantity": "C 1s binding energy from the clean face's vacuum level, in eV", "methods_and_checks": ["Plane-wave PAW DFT in VASP 6.6.1, as the difference of total energies with and without a core hole, corrected on a surface for the hole's periodic images. Each functional takes the same structure, which r²SCAN+rVV10 in our DFT code relaxed, mostly from a learned potential's proposal. Each element's binding energies are tied to one measured line, so the functionals' agreement on their size shows little, and it's their changes between members that test them. The runs have a frozen core, and on our test molecules r²SCAN's 2p shifts of Al, Si, P and S were on average 6 to 7% larger than all-electron PySCF's, by up to 0.6 eV, and some metals' were off by as large a share or more. A small shift whose initial- and final-state parts nearly cancel can be off by a larger one. A member with unlike atoms of an element gives the sort that its note names. Unless the quantity names an element, that atom can be of another element from one member to the next, as the one that binds comes first. Outside metals each face has its own zero, its vacuum level, so a change of binding energy between faces includes that of their potentials, and spectra wouldn't show it as it stands. Members can differ in their site and coverage, and their own records have the known errors."], "members": [{"member": "AlMe3", "note": "1s of C in C2H6Al, bonded to 3 H and Al, and to Zn of the surface; its sort is unchecked against measurements", "r²SCAN": 290.05, "HSE06": 290.14, "PBEsol": 290.04}, {"member": "AlMe2Cl", "note": "1s of C in CH3, bonded to 3 H, and to O of the surface; its sort is unchecked against measurements", "r²SCAN": 292.57, "HSE06": 292.67, "PBEsol": 292.4}], "agreement": {"margin": 0.1, "all methods": {"on_each_member's_sign": {"agree": 2, "disagree": 0}, "on_each_pair's_order": {"agree": 1, "disagree": 0}}, "HSE06 against r²SCAN": {"on_each_member's_sign": {"agree": 2, "disagree": 0}, "on_each_pair's_order": {"agree": 1, "disagree": 0}, "mean_difference": 0.095, "mean_absolute_difference_as_percent_of_the_mean_size": 0.0, "mean_absolute_difference_in_changes_between_members_as_percent_of_their_mean_size": 0.4}, "PBEsol against r²SCAN": {"on_each_member's_sign": {"agree": 2, "disagree": 0}, "on_each_pair's_order": {"agree": 1, "disagree": 0}, "mean_difference": -0.09, "mean_absolute_difference_as_percent_of_the_mean_size": 0.0, "mean_absolute_difference_in_changes_between_members_as_percent_of_their_mean_size": 6.3}}}, {"quantity": "shift from the substrate's own line, of a surface atom that the species has changed, in eV", "methods_and_checks": ["Plane-wave PAW DFT in VASP 6.6.1, as the difference of total energies with and without a core hole, corrected on a surface for the hole's periodic images. Each functional takes the same structure, which r²SCAN+rVV10 in our DFT code relaxed, mostly from a learned potential's proposal. Each element's binding energies are tied to one measured line, so the functionals' agreement on their size shows little, and it's their changes between members that test them. The runs have a frozen core, and on our test molecules r²SCAN's 2p shifts of Al, Si, P and S were on average 6 to 7% larger than all-electron PySCF's, by up to 0.6 eV, and some metals' were off by as large a share or more. A small shift whose initial- and final-state parts nearly cancel can be off by a larger one. A member with unlike atoms of an element gives the sort that its note names. Unless the quantity names an element, that atom can be of another element from one member to the next, as the one that binds comes first. Outside metals each face has its own zero, its vacuum level, so a change of binding energy between faces includes that of their potentials, and spectra wouldn't show it as it stands. Members can differ in their site and coverage, and their own records have the known errors."], "members": [{"member": "AlMe3", "note": "2p3/2 of surface Zn bonded to 3 O, and to C of the species; its sort is unchecked against measurements", "r²SCAN": 0.85, "HSE06": 0.87, "PBEsol": 0.82}, {"member": "AlMe2Cl", "note": "1s of surface O bonded to In, and to C and Al of the species; its sort is unchecked against measurements", "r²SCAN": 2.11, "HSE06": 2.14, "PBEsol": 2.07}], "agreement": {"margin": 0.1, "all methods": {"on_each_member's_sign": {"agree": 2, "disagree": 0}, "on_each_pair's_order": {"agree": 1, "disagree": 0}}, "HSE06 against r²SCAN": {"on_each_member's_sign": {"agree": 2, "disagree": 0}, "on_each_pair's_order": {"agree": 1, "disagree": 0}, "mean_difference": 0.025, "mean_absolute_difference_as_percent_of_the_mean_size": 1.7, "mean_absolute_difference_in_changes_between_members_as_percent_of_their_mean_size": 0.8}, "PBEsol against r²SCAN": {"on_each_member's_sign": {"agree": 2, "disagree": 0}, "on_each_pair's_order": {"agree": 1, "disagree": 0}, "mean_difference": -0.035, "mean_absolute_difference_as_percent_of_the_mean_size": 2.4, "mean_absolute_difference_in_changes_between_members_as_percent_of_their_mean_size": 0.8}}}]}